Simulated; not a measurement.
{"formula": "Mg14CuBi", "space_group": "P-6m2", "property": "orbital make-up of the electronic states", "method": {"name": "r²SCAN, with Löwdin's projections of the states", "program": "our DFT code", "known_error": "In our tests on 61 crystals, our DFT code and VASP agreed within 0.05 eV on a centre and 1 point on a share nine times in ten, but another choice of orbitals often changes a share by 10 to 60% of itself, and typically moves a centre by 0.1 eV, or by 0.3 for an early metal's d and 0.7 for a metal's p."}, "notes": ["Our DFT code projects the states on free atoms' orbitals, made orthogonal by Löwdin's method, and our own script averages over energy, so counts and shares are approximate.", "A shell's centre is the mean energy of the middle 80% of its filled states, over all its element's atoms, and its marks are the means around their 10% and 90% points. Its count includes its share of the bonds, so a formally empty shell has one too.", "Energies are from the Fermi level, and states are counted down to −12 eV, or −17 for Bi 6s and Bi 6p. A shell may have gaps between its marks, so its centre is a mean and needn't be a level. Weight in a distant band can pull a mark far out, and the centre too.", "Densities of states are of both spins, and are converged to about 5%, except beside narrow peaks and in dips. Those at the Fermi level are averaged over about 0.1 eV, so beside a steep edge they take in its tail.", "These states are calculated without spin–orbit coupling, which would split Bi 6p."], "caution": "Some of these results are doubtful; see the notes after them.", "structure": {"cell": {"a": 6.302, "c": 10.214}, "sites": [["Mg", "2g", 0, 0, 0.2518], ["Mg", "3j", 0.8359, 0.1641, 0], ["Mg", "3k", 0.8326, 0.1674, 0.5], ["Mg", "6n", 0.4985, 0.5015, 0.2359], ["Cu", "1c", "1/3", "2/3", 0], ["Bi", "1d", "1/3", "2/3", 0.5]], "relaxed_in": "r²SCAN", "starting_structure": "a calculated one from the Alexandria database"}, "values": {"filled_shells": {"Cu 3d": {"electrons_per_atom": 9.9, "centre_eV": -2.82, "lower_mark_eV": -3.2, "upper_mark_eV": -2.4}, "Bi 6s": {"electrons_per_atom": 2.0, "centre_eV": -11.54, "lower_mark_eV": -11.9, "upper_mark_eV": -6.4}, "Bi 6p": {"electrons_per_atom": 4.6, "centre_eV": -3.45, "lower_mark_eV": -5.6, "upper_mark_eV": -1.1}}, "states_at_the_fermi_level_per_eV_per_atom": 0.39, "mean_states_per_eV_per_atom_in_ranges_from_the_fermi_level": {"−1.5 to 0 eV": 0.36, "−0.3 to 0 eV": 0.37, "0 to 0.3 eV": 0.34, "0 to 1.5 eV": 0.4}, "shares_at_the_fermi_level_percent": {"Bi 6p": 7, "Cu 3d": 1, "the rest": 91}, "states_at_the_fermi_level_per_eV_per_atom_of_its_element": {"Cu 3d": 0.076, "Bi 6s": 0.013, "Bi 6p": 0.46}}, "ground_state": {"method": "r²SCAN", "program": "our DFT code", "energy_above_hull_meV_per_atom": 79, "magnetic_order": "none"}, "notes_on_the_results": {"notes": ["Within 1.5 eV of the Fermi level the density of states, per eV and atom and averaged over about 0.1 eV, is highest (0.46) at +0.60 eV. Within 1.5 eV of the Fermi level it is lowest (0.30) at −0.80 eV.", "The rest of the states lies in shells that aren't named, such as most elements' outer s, or in no orbital, as between the atoms. At the Fermi level it is so large that the named shells are a poor description. Most metals' empty p shells aren't projected on, so their neighbours' counts and shares take in part of that weight.", "The remaining notes are on the crystal's structure and ground state.", "Learned potentials relaxed some other structures of this formula and put them higher, and DFT didn't calculate them, so one may still be lower."]}, "run_times": {"this_property": ["Our DFT code, r²SCAN single point with density of states (16 atoms, 196 k-points, 1,008-point k-mesh for the density of states): 48 s on 16 vCPUs (Intel Xeon)."]}}